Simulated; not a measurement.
{"formula": "YRh2Ga2", "space_group": "I4/mmm", "property": "optical response and colour of a metal", "method": {"name": "r²SCAN", "program": "dft", "known_error": "In our tests on 21 metals, its reflectance near 633 nm missed the measured one by 4 percentage points in the median, but by 19 to 28 in copper, TiN and AuAl₂, and in an earlier test by 38 in VN."}, "notes": ["The spectrum is that of independent particles, without local fields or spin–orbit coupling. The free electrons' damping isn't calculated, but taken as 0.1 eV. The transitions between bands are smeared by 0.1 eV, and their lifetimes, which would smooth peaks and dips, are left out.", "A reflectance is a flat surface's at normal incidence, and the colour is that of its mirror reflection in daylight. They and ε are means over polarisations. The film is free-standing and has that mean ε, and the sunlight is AM1.5G. The sphere is far smaller than the wavelength, and a value for a range is a mean over photon energy.", "The lowest plasmon is taken as the first energy at which ε₁ rises through zero with an ε₂ under 2, or under 5 if that zero is sharp. The strongest peak of energy loss can lie far higher. Over 8 eV ε₁ often grazes zero, so the plasmon can be many eV wide, and another zero could have counted. Its energy hasn't been tested against measurement."], "caution": "The crystal's structure or ground state is in some doubt; see the notes after the results.", "structure": {"cell": {"a": 4.218, "c": 9.909}, "sites": [["Y", "2a", 0, 0, 0], ["Rh", "4d", 0, 0.5, 0.25], ["Ga", "4e", 0, 0, 0.3736]], "relaxed_in": "r²SCAN", "starting_structure": "a calculated one from the Alexandria database"}, "values": {"unscreened_plasma_energy_of_free_electrons_eV": 5.08, "least_unscreened_plasma_energy_over_polarisations_eV": 4.43, "polarisation_of_plasmon_and_onset": "along c", "lowest_plasmon_eV": 14.37, "interband_onset_eV": null, "reflectance_percent": {"450 nm": 48, "550 nm": 56, "633 nm": 55, "650 nm": 55}, "permittivity_at_633_nm": {"ε1": -1.5, "ε2": 18}, "interband_ε2": {"0.5 eV": 42, "0.75 eV": 25, "1 eV": 21, "1.25 eV": 22, "1.5 eV": 20, "2 eV": 18, "3 eV": 7.9, "5 eV": 6.7}, "plasmonic_quality_−ε1/ε2_at_633_nm": 0.08, "colour_CIELAB": {"L*": 79, "a*": -2, "b*": 7, "C*": 7}, "sunlight_absorbed_by_an_opaque_piece_percent": 41, "daylight_through_a_10_nm_film_percent": 27, "width_of_hyperbolic_range_eV": 0.0, "absorption_of_a_small_sphere_in_water_um2_per_um3": {"400 to 700 nm": 22, "700 to 1350 nm": 6.3}, "mean_interband_ε2_from_800_to_2500_nm": 24}, "ground_state": {"method": "r²SCAN", "program": "dft", "energy_above_hull_meV_per_atom": 4, "magnetic_order": "none"}, "notes_on_the_results": {"notes": ["The free electrons' plasma energy is 5.08 eV (4.4 across c and 6.2 along c). The plasmon is given for light polarised along c, where the crystal conducts best. That polarisation's ε₁ first rises through zero at 2.72 eV, but with an ε₂ of 7.2 that is too damped to count as a plasmon. The lowest zero that is sharp, or has little loss, is the plasmon at 14.37 eV.", "Up to 8 eV, the mean ε₂ of the transitions between bands has a local peak of 6.4 at 6.6 eV. For light polarised along c, the ε₂ of the transitions between bands is already over 1 at 0.3 eV, the lowest energy that is looked at, so no onset is given. A clear window, in which it stays under 1 just above the plasmon, is looked for only where the plasmon lies under 5 eV.", "At 633 nm, by axis, ε is 0.75 + 22i across c and −6.0 + 11i along c. Depending on the polarisation, it reflects 54% across c and 58% along c, a contrast of 3 points by the unrounded values.", "The absorption of a small sphere of it in water has no strong, clear peak between 0.5 and 5 eV, but rises to 70 μm² per μm³ by 5 eV. The sphere's plasmon needs ε₁ near −3.5 and a small ε₂.", "From 2.73 eV to 3.72 eV, ε₁ is negative for one polarisation and positive for another, and that is the widest of several such stretches. But to count as hyperbolic it has to be larger in size than ε₂ in both, and no such range is 0.05 eV wide. Within that stretch it comes nearest at 3.10 eV, where ε is −2.4 + 8.0i across c and 2.1 + 7.0i along c.", "The remaining notes are on the crystal's structure and ground state.", "Learned potentials relaxed some other structures of this formula and put them higher, and DFT didn't calculate them, so one may still be lower."]}, "run_times": {"this_property": ["r²SCAN single point with independent-particle optics (5 atoms, 600 k-points, 79 bands, k·p interpolation between the k-points): 48 s on 4 vCPUs (Intel Xeon)."]}}